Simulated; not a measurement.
{"formula": "FeZn5", "space_group": "Cmmm", "property": "altermagnetism and spin splitting", "method": {"name": "r²SCAN", "program": "dft", "known_error": "Its classing of a given order agreed with a second analysis for all 137 antiferromagnets in our tests, so it is as sure as the calculated order and structure."}, "notes": ["The remaining notes are on the crystal's structure and ground state.", "r²SCAN puts the magnetic metals Cr, Fe and Co too low in energy beside many of their compounds, so one that has been made can seem unstable, most of all where that element is among its competing phases.", "r²SCAN can give a metal moments that are too large, or that the real one lacks, and can choose the wrong order."], "values": {"is_altermagnet": false, "largest_spin_moment_within_a_sphere_μB": 2.55}, "structure": {"cell": {"a": 3.78, "b": 11.241, "c": 3.781}, "sites": [["Fe", "2a", 0, 0, 0], ["Zn", "2c", 0.5, 0, 0.5], ["Zn", "4i", 0, 0.3337, 0], ["Zn", "4j", 0, 0.1629, 0.5]], "relaxed_in": "r²SCAN", "starting_structure": "a calculated one from the Alexandria database"}, "ground_state": {"method": "r²SCAN", "program": "dft", "energy_above_hull_meV_per_atom": 14, "magnetic_order": "antiferromagnetic"}, "notes_on_the_results": {"notes": ["In the calculated order, spins are parallel out to 5.35 Å, and opposed in all of the Fe–Fe pairs at 5.93 Å and in all at 7.03 Å. The real crystal's pattern can be another.", "It isn't an altermagnet, since a translation takes one spin's atoms to the other's, which makes the two spins' bands the same at every k-point. None of the orders that were searched is one."]}}